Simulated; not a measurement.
{"formula": "CuGaS2", "space_group": "I-42d", "property": "vacancy", "of": {"defect": "Cu vacancy", "charge": 0}, "method": {"name": "r²SCAN supercell, relaxed in a fixed cell", "program": "dft", "known_error": "In 25 pure metals the vacancy's energy was 0.3 eV from the measured one on average and up to 1.1 eV off, and five vacancies other than O's in compounds with a gap were 0.2 to 1.1 eV too low; no alloy or metallic compound was checked, and of magnetic compounds only two oxides, whose O vacancies were 0.3 and 0.9 eV too high."}, "notes": ["It is in a supercell of 64 atoms that repeats every 10.6 Å.", "In the compound the chemical potential of Cu is at most its element's, and wherever it is lower, the vacancy costs less by as much.", "This functional tends to spread holes that may really be localised, with a distortion and a deep level, and no starting structure was made to localise one.", "Only the neutral defect was calculated, though in a crystal with a gap a charged one may cost less.", "The remaining notes are on the crystal's structure and ground state.", "r²SCAN puts Cu's and Ag's filled d levels too high, so such a compound's gap is typically 0.6 to 1.1 eV too narrow, and can close."], "caution": "Some of these results are doubtful; see the notes after them.", "values": {"formation_energy_with_its_atom_put_in_its_element_eV": 0.6, "the_same_with_no_atom_moved_eV": 0.74, "element_as": "fcc Cu (space group Fm-3m)", "change_of_net_moment_muB": null}, "structure": {"cell": {"a": 5.319, "c": 10.513}, "sites": [["Cu", "4a", 0, 0, 0], ["Ga", "4b", 0, 0, 0.5], ["S", "8d", 0.2501, 0.25, 0.125]], "relaxed_in": "r²SCAN", "starting_structure": "a measured one from the Crystallography Open Database"}, "ground_state": {"method": "r²SCAN", "program": "dft", "energy_above_hull_meV_per_atom": 0, "magnetic_order": "none"}, "notes_on_the_results": {"notes": ["Relaxing moves the nearest atoms: 4 S by 0.05 Å inwards on average.", "It has no moment in this cell, where both spins share an odd number of electrons equally, though a lone vacancy would have at least one unpaired. The crystal's gap in r²SCAN is 1.25 eV, and the vacancy leaves 1.0 holes in the valence band or near it. Electrons or holes crowd the band of so small a cell, and an estimate of that, 0.15 eV, has been taken off the energy. Even so, the vacancy's energy can lie 0.5 eV from a lone one's.", "A learned potential (PET-OMat) gave DFT its first guess, and found no other low minimum by pushing the atoms around this vacancy."]}, "run_times": {"this_property": ["The learned potential PET-OMat, relaxations of a supercell with a vacancy (63 atoms, 1 defect position): 37 s on 16 vCPUs (AMD EPYC).", "r²SCAN relaxation in a fixed cell, 2 runs (9 k-points): 85 s (63 atoms, 3 steps) and 2.5 min (64 atoms, 4 steps) on 16 vCPUs.", "r²SCAN single point, 4 runs (63 atoms): from 28 s (9 k-points) to 79 s (9 k-points, spin-polarised) on 16 vCPUs (AMD EPYC), summing to 3.6 min.", "r²SCAN single point, 2 runs (8 atoms): 3 s (72 k-points) and 4 s (128 k-points) on 4 vCPUs (AMD EPYC).", "Together these used 2.2 vCPU-hours.", "Its runs, timed or not, include those on the perfect crystal, but not any shared ones behind its element's energy."]}}